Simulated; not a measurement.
{"formula": "Ru2VGa", "space_group": "Fm-3m", "property": "surface energy and work function", "of": {"face": "(1 1 1)", "termination": "half a plane of Ga, with Ru at 0.86 Å beneath it as cut"}, "method": {"name": "r²SCAN on a slab", "program": "dft", "known_error": "In our r²SCAN tests, work functions were 0.2 eV too low on average and up to 0.7 (37 faces of 16 crystals), and five elements' mean surface energies within 21% of measurement; compounds' are untested."}, "notes": ["The surface stress is rough: in our test on one face of a metal, it went from 0.8 to 1.9 N/m with the mesh and the thickness.", "The cut leaves half of one plane on each side, and a face that ends in a whole plane can have very different values.", "The cut breaks 25.9 Ru–Ga (2.59 Å), 19.4 Ru–Ru (2.99 Å), 19.4 V–Ga (2.99 Å) and 12.9 Ru–V (2.59 Å) bonds per nm², for the two new faces together.", "The slab is bare and stoichiometric. A learned potential (PET-OMat) chose its cut and starting positions, from which r²SCAN relaxed it. A reconstruction may have been missed, and no other thickness was tried."], "values": {"surface_energy_J_per_m2": 3.21, "work_function_eV": 4.56, "tensile_surface_stress_averaged_over_directions_N_per_m": 2.9, "outer_atoms_move_out_from_slab_middle_A": {"Ga": -0.07}}, "structure": {"cell": {"a": 5.973}, "sites": [["Ru", "8c", 0.25, 0.25, 0.25], ["V", "4a", 0, 0, 0], ["Ga", "4b", 0.5, 0.5, 0.5]], "relaxed_in": "r²SCAN", "starting_structure": "a calculated one from the Materials Cloud three-dimensional crystals database, as copied in the data set Massive Atomic Diversity", "slab": {"atoms": 40, "thickness_A": 17.2, "surface_cell": {"a": 4.22, "b": 7.32, "gamma": 90.0}}}, "ground_state": {"method": "r²SCAN", "program": "dft", "energy_above_hull_meV_per_atom": 0, "magnetic_order": "none"}, "notes_on_the_results": {"notes": ["Another cut of this face gives 3.25 J/m², as the mean of its two sides.", "Another cut of this face gives 3.15 J/m², as the mean of its two sides."]}, "run_times": {"this_property": ["The learned potential PET-OMat, first guess at the structure, which DFT may not use (4 atoms): 9 s on 4 vCPUs (AMD EPYC).", "The learned potential PET-OMat, screening and relaxations of candidate slabs, 3 runs (at most 112 atoms): from 24 s (1 face) to 49 s (7 faces) on 16 vCPUs, summing to 1.8 min.", "r²SCAN relaxation in a fixed cell, 6 runs (cell with vacuum): from 16 s (20 atoms, 81 k-points, 4 steps) to 1.7 min (40 atoms, 45 k-points, 7 steps) on 16 vCPUs (AMD EPYC), summing to 4.7 min.", "r²SCAN single point, 7 runs: from 19 s (20 atoms, 169 k-points, cell with vacuum) to 2.1 min (40 atoms, 104 k-points, cell with vacuum) on 16 vCPUs (AMD EPYC), summing to 6.2 min.", "r²SCAN single point, 4 runs: from 34 s (4 atoms, 3,211 k-points) to 73 s (4 atoms, 4,030 k-points) on 4 vCPUs (AMD EPYC), summing to 3.5 min.", "Together these used 3.6 vCPU-hours.", "These runs were for 6 cuts of its faces together."]}}